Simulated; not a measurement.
{"formula": "ZrNbMn2", "space_group": "I4/mmm", "property": "magnetocrystalline anisotropy and orbital moments", "method": {"name": "r²SCAN with spin–orbit coupling, in the projected form, by second variation, summed by tetrahedra", "program": "dft", "known_error": "On 20 ferromagnetic metals in our tests, given their measured structures and orders, it had the measured easy direction for 16 and the anisotropy constant within a factor of two for 10, but another order can reverse its sign. r²SCAN has no unique form for spins that can tilt. On 60 random magnets with small cells, in the DFT code but with smearing, older PAW data and coarser k-meshes, the spin–orbit part in its multicollinear form, which we trust less, differed from the projected form's by a median of 21%, and had the other sign for 6. In the projected form, second variation came within 10% of self-consistent runs for 56 of the 58 of those that had both."}, "notes": ["These values belong to the calculated collinear order, which may well not be the real one, and another order would have others.", "The remaining notes are on the crystal's structure and ground state.", "r²SCAN can give a metal moments that are too large, or that the real one lacks, and can choose the wrong order.", "r²SCAN's large moments on Mn made several metals' volumes over 5% too large in our tests."], "structure": {"cell": {"a": 4.189, "c": 7.916}, "sites": [["Zr", "2a", 0, 0, 0], ["Nb", "2b", 0, 0, 0.5], ["Mn", "4d", 0, 0.5, 0.25]], "relaxed_in": "r²SCAN", "starting_structure": "a calculated one from the Alexandria database"}, "values": {"anisotropy_constant_MJ_per_m3": -0.26, "anisotropy_energy_meV_per_magnetic_atom": -0.056, "easy_plane_at_right_angles_to": "c", "direction_is_clear_of_the_k_point_error": true, "orbital_moments_μB": {"spins along c": {"Mn": -0.002}, "spins along a": {"Mn": 0.003}}}, "ground_state": {"method": "r²SCAN", "program": "dft", "energy_above_hull_meV_per_atom": 127, "magnetic_order": "antiferromagnetic"}, "notes_on_the_results": {"notes": ["In the calculated order, spins are parallel out to 2.96 Å, and opposed in all of the Mn–Mn pairs at 3.96 Å and in none at 4.19 Å. The real crystal's pattern can be another.", "Spin–orbit coupling is added to the collinear state by second variation. In r²SCAN the spin moments within atomic spheres are Mn ±3.57 μB.", "The spins lie in the plane at right angles to c. Along c they cost 0.056 meV per magnetic atom more, so K = −0.258 MJ/m³, to within about 0.012 from the k-points and how they are summed.", "In meV per magnetic atom, the energy along a less that along c is made of +0.100 from spin–orbit coupling in second variation with smearing, +0.002 from removing the smearing and −0.159 from the dipolar fields between the atoms (without a sample's shape). Half the change in each element's spin–orbit energy is Zr +0.059, Nb −0.016, Mn +0.057. That splits what two elements cause together equally between them, and would add up to the first part if second order were exact.", "Orbital moments are means over a site's atoms, projected on orthogonalised (Löwdin) atomic orbitals, in second variation, and positive where parallel to the atom's spin.", "The dipolar part is summed over the spin density of the run without spin–orbit coupling. It leaves out each atom's field on itself, taking an atom to be all the points that lie nearest to it. With touching spheres as the atoms, it would be −0.160 meV per magnetic atom, in place of −0.159.", "In its projected form, r²SCAN sees the spin density only along the direction that is being tested, so a tilt of the spins away from that direction has no exchange field.", "The finest k-mesh has 3,240 points. The directions' energies are summed on it by tetrahedra, which have no smearing but converge more slowly with the k-mesh. The density, the spin and orbital moments and the elements' shares have a Gaussian smearing of 0.1 eV. The PAW data and the cutoff, of 528 eV, are the defaults of the DFT code.", "The anisotropy is for 0 K, and includes the dipolar energy. We haven't tested the orbital moments against measurements. The anisotropy belongs to the distorted crystal, and can be quite different in space group Fm-3m, with which the relaxation began.", "The remaining notes are on the crystal's structure and ground state.", "The crystal's relaxation began in space group Fm-3m with 4 atoms in the primitive cell, and didn't keep that symmetry."]}, "run_times": {"this_property": ["r²SCAN single point (8 atoms, 405 k-points, spin-polarised): 16 s on 4 vCPUs (Intel Xeon).", "NumPy and SciPy, dipolar sum over the spin density: 3 s on 4 vCPUs (Intel Xeon).", "r²SCAN single point with force-theorem magnetic anisotropy, continued from the converged state (8 atoms, 405 k-points, 3,240-point k-mesh for the non-self-consistent bands, spin-polarised): 3.0 min on 4 vCPUs (Intel Xeon).", "Together these used 13 vCPU-minutes."]}}